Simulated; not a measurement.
{"formula": "C9H6O8Pb2", "space_group": "P-1", "property": "band gap", "method": {"name": "HSE06, without phonons or spin–orbit coupling, but for the values that name the coupling", "program": "dft", "known_error": "In our tests on crystals other than halides to which it gave 4 to 6 eV, HSE06 missed 14 measured band gaps by 0.4 eV on average, nearly always too narrow, and 28 edges of absorption by as much, either way."}, "notes": ["HSE06's band edges were sought on its k-mesh, at points where the ground state's bands lie at or near their edges, and where its own levels pointed to a narrower gap. So a place that symmetry doesn't fix is usually taken from those bands, and is only rough.", "The change that spin–orbit coupling makes to the gap is from HSE06 made self-consistent with it.", "Coordinates of k are in the reciprocal axes of the conventional cell."], "structure": {"cell": {"a": 7.555, "b": 7.591, "c": 10.618, "alpha": 67.4, "beta": 71.32, "gamma": 86.67}, "sites": [["Pb", "2i", 0.2193, 0.4741, 0.0587], ["Pb", "2i", 0.2623, 0.3565, 0.7261], ["H", "2i", -0.0053, 0.7852, 0.9868], ["H", "2i", 0.0342, 0.9742, 0.7825], ["H", "2i", 0.0785, 0.9089, 0.1292], ["H", "2i", 0.143, 0.6572, 0.4034], ["H", "2i", 0.2314, 0.0736, 0.5635], ["H", "2i", 0.4217, 0.8907, 0.8545], ["C", "2i", 0.037, 0.7369, 0.6423], ["C", "2i", 0.1762, 0.8503, 0.5003], ["C", "2i", 0.2184, 0.7846, 0.389], ["C", "2i", 0.2681, 0.0178, 0.4794], ["C", "2i", 0.3608, 0.8808, 0.2605], ["C", "2i", 0.4121, 0.1131, 0.3518], ["C", "2i", 0.4048, 0.8081, 0.1418], ["C", "2i", 0.4629, 0.0402, 0.2439], ["C", "2i", 0.4897, 0.7081, 0.6669], ["O", "2i", -0.0079, 0.5644, 0.6702], ["O", "2i", 0.0298, 0.1879, 0.2667], ["O", "2i", 0.0442, 0.0366, 0.8461], ["O", "2i", 0.0453, 0.3499, 0.952], ["O", "2i", 0.2742, 0.7919, 0.0967], ["O", "2i", 0.3374, 0.6423, 0.7724], ["O", "2i", 0.4296, 0.2355, 0.9053], ["O", "2i", 0.4425, 0.3703, 0.4207]], "relaxed_in": "r²SCAN+rVV10", "starting_structure": "a measured one from the Crystallography Open Database"}, "values": {"band_gap_eV": 4.14, "gap_type": "indirect, but nearly direct", "valence_top_at": "Γ", "conduction_bottom_at": "zone-boundary point k = (0, 0, 0.5)", "least_direct_gap_eV": 4.17, "least_direct_gap_at": "near k = (0, 0.13, −0.28)", "band_gap_with_spin_orbit_eV": 4.11, "least_direct_gap_with_spin_orbit_eV": 4.14}, "ground_state": {"method": "r²SCAN+rVV10", "program": "dft", "energy_above_hull_meV_per_atom": 121, "band_gap_eV": 3.26, "band_gap_with_spin_orbit_eV": 3.23, "magnetic_order": "none"}, "run_times": {"this_property": ["HSE06 single point with band energies, 2 runs (50 atoms, 12 k-points): 33 s (bands at 3 k-points) and 47 s (bands at 8 k-points) on 16 vCPUs (AMD EPYC).", "HSE06+SOC single point with band energies (50 atoms, 12 k-points, bands at 3 k-points): 2.6 min on 32 vCPUs (AMD EPYC).", "Together these used 1.7 vCPU-hours."]}}